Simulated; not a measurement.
{"formula": "Mn3Rh4Zn", "space_group": "Pmmm", "property": "magnetocrystalline anisotropy and orbital moments", "method": {"name": "r²SCAN with spin–orbit coupling, in the projected form, by second variation, summed by tetrahedra", "program": "dft", "known_error": "On 20 ferromagnetic metals in our tests, given their measured structures and orders, it had the measured easy direction for 16 and the anisotropy constant within a factor of two for 10, but another order can reverse its sign. r²SCAN has no unique form for spins that can tilt. On 60 random magnets with small cells, in the DFT code but with smearing, older PAW data and coarser k-meshes, the spin–orbit part in its multicollinear form, which we trust less, differed from the projected form's by a median of 21%, and had the other sign for 6. In the projected form, second variation came within 10% of self-consistent runs for 56 of the 58 of those that had both."}, "notes": ["These values belong to the calculated collinear order, which may well not be the real one, and another order would have others.", "The anisotropy is for 0 K, and includes the dipolar energy. We haven't tested the orbital moments against measurements.", "The remaining notes are on the crystal's structure and ground state.", "r²SCAN can give a metal moments that are too large, or that the real one lacks, and can choose the wrong order.", "r²SCAN's large moments on Mn made several metals' volumes over 5% too large in our tests."], "structure": {"cell": {"a": 3.043, "b": 4.236, "c": 8.523}, "sites": [["Mn", "1a", 0, 0, 0], ["Mn", "2r", 0, 0.5, 0.2508], ["Rh", "1f", 0.5, 0.5, 0], ["Rh", "1h", 0.5, 0.5, 0.5], ["Rh", "2s", 0.5, 0, 0.2521], ["Zn", "1c", 0, 0, 0.5]], "relaxed_in": "r²SCAN", "starting_structure": "a calculated one from the Alexandria database"}, "values": {"anisotropy_constant_MJ_per_m3": 0.59, "anisotropy_energy_meV_per_magnetic_atom": 0.13, "easy_axis": "c", "hard_axis": "a", "direction_is_clear_of_the_k_point_error": true, "orbital_moments_μB": {"spins along c": {"Mn1": 0.02, "Mn2": 0.02, "Rh1": -0.004, "Rh3": -0.007}, "spins along b": {"Mn1": 0.025, "Mn2": 0.023, "Rh1": 0.002, "Rh3": 0.009}}}, "ground_state": {"method": "r²SCAN", "program": "dft", "energy_above_hull_meV_per_atom": 3, "magnetic_order": "antiferromagnetic"}, "notes_on_the_results": {"notes": ["In the calculated order, spins are parallel out to 3.04 Å, and opposed in 1/3 of the Mn2–Mn2 pairs at 4.24 Å and in none at 4.28 Å. An element's sites are numbered as they come in the structure. The real crystal's pattern can be another.", "Spin–orbit coupling is added to the collinear state by second variation. In r²SCAN the spin moments within atomic spheres are Mn1 ±3.77, Mn2 ±3.77, Rh1 ±0.53, Rh3 ±0.42 μB. The magnetic atoms are taken to be those of Mn1 and Mn2.", "The easiest direction is c. Spins along b cost 0.135 meV per magnetic atom more, and along a, the hardest, 0.147. The barrier between the first two is K = 0.59 MJ/m³, to within about 0.05 from the k-points and how they are summed.", "In meV per magnetic atom, the energy along b less that along c is made of +0.323 from spin–orbit coupling in second variation with smearing, +0.013 from removing the smearing and −0.201 from the dipolar fields between the atoms (without a sample's shape). Half the change in each element's spin–orbit energy is Mn −0.041, Rh +0.344, Zn +0.003. That splits what two elements cause together equally between them, and would add up to the first part if second order were exact.", "Orbital moments are means over a site's atoms, projected on orthogonalised (Löwdin) atomic orbitals, in second variation, and positive where parallel to the atom's spin.", "The dipolar part is summed over the spin density of the run without spin–orbit coupling. It leaves out each atom's field on itself, taking an atom to be all the points that lie nearest to it. With touching spheres as the atoms, it would be −0.202 meV per magnetic atom, in place of −0.201.", "In its projected form, r²SCAN sees the spin density only along the direction that is being tested, so a tilt of the spins away from that direction has no exchange field.", "The finest k-mesh has 1,600 points. The directions' energies are summed on it by tetrahedra, which have no smearing but converge more slowly with the k-mesh. The density, the spin and orbital moments and the elements' shares have a Gaussian smearing of 0.1 eV. The PAW data and the cutoff, of 528 eV, are the defaults of the DFT code."]}, "run_times": {"this_property": ["r²SCAN single point (16 atoms, 200 k-points, spin-polarised): 40 s on 8 vCPUs (Intel Xeon).", "NumPy and SciPy, dipolar sum over the spin density: 10 s on 8 vCPUs (Intel Xeon).", "r²SCAN single point with force-theorem magnetic anisotropy, continued from the converged state (16 atoms, 200 k-points, 1,600-point k-mesh for the non-self-consistent bands, spin-polarised): 6.8 min on 8 vCPUs (Intel Xeon).", "Together these used 61 vCPU-minutes."]}}